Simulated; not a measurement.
{"material": "amorphous SiO₂/largely crystalline HfO₂ with an oxide layer of Be", "family": "dipole layers between amorphous silica and largely crystalline hafnia", "design": {"dopant": "Be", "codopant": null, "share": 50}, "added_cations_1e14_per_cm2": {"Be": 7.26}, "method": "Learned potentials made this structure. NEP89 quenched the two films, and PET-MAD relaxed them, and then, with every mass set to 25 u, melted the middle of the stack at 5000 K, held it at 3200 K for 4.5 ps, cooled it to 1400 K in 9 ps and then to 100 K, and relaxed it. r²SCAN at 500 eV (PAW, Γ point, dipole correction) then relaxed it for up to 12 steps, towards 0.12 eV/Å. Atoms tagged 0 stayed where the potentials put them, and those tagged 2 moved as one body. The undoped stacks' and crystalline oxides' values were calculated beforehand in the DFT code, with the same PAW files. A threshold shift is the vacuum step of a blank, which is the same stack with a layer of HfO₂, less this stack's.", "check_against_measurements": "This method missed its check: for six elements, differences between mean shifts were 0.32 V off, where 0.25 was allowed and predicting no change gives 0.44. That supports a large change's direction, and not its size. The other quantities are unchecked. No measured shift was compared for Be.", "limits": "There is no silicon channel, gate metal or fixed charge, and the layer was put at the interface by hand. The potentials have no explicit long-range electrostatics. PET-MAD's energies favour large dipoles more than r²SCAN's do, so it probably exaggerates differences between layers. The slab's free faces can set its gap. The melt's height is fixed by an assumed volume for each oxide, which the added thickness mostly repeats.", "note": "This is one small glass. Its step scatters from glass to glass by 0.6 to 1.2 V, depending on the layer, so only the mean of many is a prediction. A state's shares are as the DFT code divides it among the atoms, and another division would give other shares.", "zero_of_the_shifts": "The blank only adds HfO₂ to HfO₂, which should shift nothing, yet its vacuum step lies 0.26 ± 0.05 V from that of the stack with no layer, for an unknown cause. So the zero of these shifts is unsure by about that much, and those from the blank were mostly more negative than the measured ones.", "threshold_shift_of_all_cells_V": {"mean": 0.151, "standard_error": 0.078, "cells": 127, "mean_from_the_stack_with_no_layer": 0.411}, "r2SCAN": {"vacuum_step_hafnia_less_silica_eV": -2.289, "slab_gap_eV": 3.477, "highest_filled_state_shares": {"Si": 0.03, "O": 0.94, "Hf": 0.0, "Be": 0.03}, "lowest_empty_state_shares": {"Si": 0.0, "O": 0.4, "Hf": 0.59, "Be": 0.0}, "threshold_shift_V": 1.328, "largest_force_left_eV_per_angstrom": 0.092, "dopants": {"Be": {"effective_coordination_number": 3.19, "oxygen_bond_angstrom": 1.584, "share_of_its_oxygens_on_Si": 0.5, "share_of_its_oxygens_on_Hf": 0.5}}, "Si_O_Si_bridges": 40, "oxygens_on_one_Si": 16, "O_O_bonds": 0}, "structure_from_the_learned_potentials": {"cell_angstrom": [10.5, 10.5, 27.0], "elements": "Si O Si O O Si Si O Si O O O O Si O Si O O O O Si O Si O O Si Si Si O O O O Si O O Si O O O Si O O O Si O Si O O O O O O O Si Si O O O O O O O Si Si Si O Si O O Si O O Hf Hf Hf Hf Hf O O O Hf Hf O Hf Hf O O O O O O Hf O O O O O O Hf Hf O Hf O O O O O O Hf O O O Hf O Hf O Hf Hf O O O O O Hf O Hf O O O O O Hf Hf O Hf Hf O O O O O O O O O O Be Be O O Be O Be Be O O Be O Be Be", "tags": "1111001010010000000001011110000101010010101000101011001100011111111100112221222221112211211212121111121211121212221211212212121212211221211121221111111111111111", "positions_angstrom": [[7.139, 4.716, 8.95], [4.911, 2.349, 11.797], [0.861, 0.786, 11.736], [0.684, 7.327, 12.372], [0.617, 8.298, 5.502], [5.634, 7.336, 8.183], [4.621, 3.306, 10.492], [6.863, 6.361, 8.632], [1.277, 7.402, 10.876], [8.092, 10.269, 7.578], [0.619, 5.64, 5.638], [4.967, 7.96, 9.484], [3.835, 1.949, 5.012], [0.667, 4.243, 6.468], [4.625, 6.351, 7.357], [8.202, 0.136, 5.984], [4.425, 3.103, 7.253], [7.179, 9.641, 5.172], [0.771, 4.534, 8.066], [8.822, 2.155, 8.213], [4.677, 1.736, 8.092], [8.159, 5.041, 10.154], [8.435, 2.931, 6.846], [2.836, 9.658, 9.282], [4.181, 0.76, 13.711], [3.719, 4.734, 12.894], [3.642, 1.874, 12.75], [1.352, 7.004, 6.098], [7.817, 1.752, 5.861], [5.42, 7.312, 5.01], [9.778, 3.491, 6.146], [0.577, 8.544, 9.949], [3.579, 0.453, 5.655], [9.266, 2.929, 15.683], [2.006, 3.444, 6.035], [3.833, 8.823, 10.276], [9.753, 10.49, 5.504], [1.272, 7.04, 7.731], [7.401, 9.128, 12.227], [5.799, 8.831, 5.577], [4.636, 9.795, 11.26], [2.869, 7.014, 5.549], [2.262, 1.583, 11.96], [7.788, 0.97, 8.627], [6.238, 1.427, 8.416], [0.658, 9.84, 6.0], [9.393, 6.402, 8.169], [2.009, 0.063, 5.445], [0.834, 6.024, 10.156], [0.725, 9.852, 7.609], [7.918, 0.209, 10.049], [9.64, 8.526, 13.975], [3.978, 0.544, 7.233], [3.627, 3.347, 5.858], [1.911, 5.38, 15.009], [0.728, 0.577, 10.116], [5.976, 8.555, 7.17], [4.214, 4.76, 5.259], [7.401, 4.099, 7.369], [3.717, 4.474, 11.271], [3.806, 6.733, 15.955], [3.95, 2.216, 9.483], [2.397, 1.132, 16.991], [0.37, 6.009, 8.6], [0.695, 8.579, 13.41], [5.824, 4.03, 9.661], [1.21, 9.818, 9.173], [10.126, 1.516, 12.505], [4.566, 9.791, 5.094], [4.319, 6.324, 5.754], [7.109, 1.028, 13.571], [2.64, 5.76, 13.599], [6.868, 4.333, 20.458], [9.455, 2.58, 21.556], [4.204, 9.582, 21.549], [5.704, 10.111, 12.918], [9.457, 9.58, 21.554], [8.308, 0.834, 21.982], [5.458, 6.081, 19.973], [2.737, 6.082, 20.169], [1.621, 4.333, 20.46], [5.083, 6.342, 17.817], [7.27, 7.748, 14.569], [10.44, 2.579, 17.629], [9.454, 6.079, 21.556], [5.499, 4.336, 21.933], [6.635, 7.696, 18.446], [1.497, 4.181, 18.209], [0.248, 7.835, 21.922], [5.14, 5.344, 13.367], [7.856, 9.34, 16.895], [1.621, 7.833, 20.453], [1.811, 8.46, 14.549], [8.307, 4.333, 21.984], [1.128, 6.398, 16.002], [0.248, 4.328, 21.93], [2.743, 4.255, 15.858], [4.21, 4.54, 18.0], [8.868, 7.871, 15.731], [5.956, 9.45, 17.857], [4.341, 8.34, 17.601], [6.87, 7.828, 20.454], [0.795, 4.224, 14.533], [2.734, 2.585, 20.172], [6.248, 0.889, 18.295], [4.939, 8.641, 13.974], [9.27, 7.208, 17.628], [0.21, 2.575, 19.974], [5.45, 2.776, 17.847], [7.989, 6.079, 20.162], [1.402, 1.007, 18.285], [5.455, 2.591, 19.973], [6.871, 0.833, 20.454], [2.734, 9.584, 20.161], [2.395, 8.298, 16.444], [5.497, 0.834, 21.921], [9.578, 9.677, 18.045], [5.364, 6.878, 14.616], [8.308, 7.826, 21.982], [9.462, 4.378, 17.777], [7.983, 2.585, 20.168], [3.058, 7.837, 21.979], [0.091, 9.183, 16.519], [4.205, 2.584, 21.559], [1.586, 7.625, 18.282], [1.618, 0.833, 20.455], [8.226, 7.799, 10.227], [3.058, 0.831, 21.98], [8.726, 3.934, 13.412], [0.206, 9.584, 19.969], [5.498, 7.833, 21.925], [7.757, 4.45, 16.586], [8.705, 2.009, 13.77], [3.057, 4.336, 21.99], [4.206, 6.083, 21.558], [0.303, 6.02, 17.904], [5.457, 9.579, 19.966], [6.349, 5.988, 16.293], [9.242, 1.085, 18.002], [6.748, 4.362, 18.366], [0.213, 6.078, 19.976], [1.375, 2.004, 16.002], [0.248, 0.828, 21.928], [7.98, 9.58, 20.172], [8.205, 6.519, 12.537], [2.873, 7.702, 10.983], [9.755, 4.215, 14.734], [8.029, 8.006, 13.104], [8.899, 5.633, 15.134], [3.541, 2.238, 17.332], [8.333, 7.07, 8.925], [6.506, 3.008, 16.203], [8.465, 5.44, 13.526], [1.936, 3.149, 15.026], [3.236, 3.265, 13.594], [2.951, 10.236, 16.518], [7.887, 9.284, 10.731], [0.993, 9.867, 12.494], [8.21, 6.391, 11.014], [2.912, 3.933, 17.404]]}, "structure_after_r2SCAN": {"cell_angstrom": [10.5, 10.5, 27.0], "elements": "Si O Si O O Si Si O Si O O O O Si O Si O O O O Si O Si O O Si Si Si O O O O Si O O Si O O O Si O O O Si O Si O O O O O O O Si Si O O O O O O O Si Si Si O Si O O Si O O Hf Hf Hf Hf Hf O O O Hf Hf O Hf Hf O O O O O O Hf O O O O O O Hf Hf O Hf O O O O O O Hf O O O Hf O Hf O Hf Hf O O O O O Hf O Hf O O O O O Hf Hf O Hf Hf O O O O O O O O O O Be Be O O Be O Be Be O O Be O Be Be", "tags": "1111001010010000000001011110000101010010101000101011001100011111111100112221222221112211211212121111121211121212221211212212121212211221211121221111111111111111", "positions_angstrom": [[7.174, 4.723, 8.929], [5.018, 2.365, 11.743], [0.981, 0.828, 11.666], [0.77, 7.343, 12.348], [0.617, 8.298, 5.502], [5.634, 7.336, 8.183], [4.676, 3.303, 10.437], [6.863, 6.361, 8.632], [1.301, 7.404, 10.829], [8.092, 10.269, 7.578], [0.619, 5.64, 5.638], [5.008, 7.974, 9.49], [3.835, 1.949, 5.012], [0.667, 4.243, 6.468], [4.625, 6.351, 7.357], [8.202, 0.136, 5.984], [4.425, 3.103, 7.253], [7.179, 9.641, 5.172], [0.771, 4.534, 8.066], [8.822, 2.155, 8.213], [4.677, 1.736, 8.092], [8.201, 5.037, 10.127], [8.435, 2.931, 6.846], [2.867, 9.653, 9.255], [4.299, 0.811, 13.691], [3.86, 4.765, 12.793], [3.754, 1.891, 12.694], [1.352, 7.004, 6.098], [7.817, 1.752, 5.861], [5.42, 7.312, 5.01], [9.778, 3.491, 6.146], [0.605, 8.577, 9.946], [3.579, 0.453, 5.655], [9.494, 2.95, 15.536], [2.006, 3.444, 6.035], [3.852, 8.821, 10.256], [9.753, 10.49, 5.504], [1.272, 7.04, 7.731], [7.458, 9.13, 12.162], [5.799, 8.831, 5.577], [4.633, 9.79, 11.263], [2.869, 7.014, 5.549], [2.366, 1.639, 11.915], [7.788, 0.97, 8.627], [6.238, 1.427, 8.416], [0.658, 9.84, 6.0], [9.385, 6.401, 8.106], [2.009, 0.063, 5.445], [0.79, 6.042, 10.135], [0.725, 9.852, 7.609], [7.938, 0.22, 10.047], [9.831, 8.659, 13.905], [3.978, 0.544, 7.233], [3.627, 3.347, 5.858], [2.052, 5.435, 14.85], [0.803, 0.632, 10.055], [5.976, 8.555, 7.17], [4.214, 4.76, 5.259], [7.401, 4.099, 7.369], [3.782, 4.481, 11.188], [4.041, 6.77, 15.844], [3.957, 2.204, 9.481], [2.669, 1.195, 16.792], [0.354, 6.008, 8.572], [0.876, 8.64, 13.32], [5.875, 4.013, 9.62], [1.245, 9.835, 9.149], [10.238, 1.505, 12.465], [4.566, 9.791, 5.094], [4.319, 6.324, 5.754], [7.22, 1.024, 13.534], [2.811, 5.826, 13.465], [7.156, 4.379, 20.274], [9.744, 2.626, 21.373], [4.493, 9.628, 21.365], [5.791, 10.141, 12.855], [9.746, 9.626, 21.37], [8.597, 0.88, 21.798], [5.747, 6.127, 19.79], [3.026, 6.128, 19.985], [1.91, 4.379, 20.276], [5.315, 6.404, 17.657], [7.462, 7.778, 14.494], [10.715, 2.624, 17.448], [9.743, 6.125, 21.372], [5.787, 4.382, 21.749], [6.894, 7.75, 18.254], [1.777, 4.243, 18.057], [0.537, 7.881, 21.739], [5.296, 5.348, 13.24], [8.142, 9.416, 16.734], [1.91, 7.88, 20.269], [2.045, 8.512, 14.399], [8.596, 4.379, 21.8], [1.296, 6.481, 15.824], [0.536, 4.374, 21.746], [2.917, 4.353, 15.713], [4.487, 4.583, 17.824], [9.094, 7.912, 15.597], [6.218, 9.504, 17.656], [4.598, 8.405, 17.455], [7.159, 7.874, 20.27], [0.977, 4.266, 14.369], [3.023, 2.631, 19.989], [6.522, 0.94, 18.111], [5.114, 8.689, 13.976], [9.541, 7.291, 17.504], [0.498, 2.621, 19.79], [5.712, 2.811, 17.655], [8.277, 6.125, 19.979], [1.701, 1.078, 18.105], [5.744, 2.637, 19.789], [7.16, 0.879, 20.271], [3.023, 9.63, 19.977], [2.64, 8.372, 16.284], [5.786, 0.88, 21.738], [9.856, 9.722, 17.888], [5.561, 6.886, 14.49], [8.597, 7.872, 21.798], [9.742, 4.43, 17.592], [8.272, 2.631, 19.984], [3.346, 7.883, 21.796], [0.412, 9.241, 16.402], [4.494, 2.63, 21.375], [1.874, 7.649, 18.117], [1.907, 0.879, 20.271], [8.279, 7.821, 10.148], [3.346, 0.877, 21.796], [8.873, 3.966, 13.293], [0.495, 9.63, 19.785], [5.787, 7.879, 21.742], [8.006, 4.484, 16.419], [8.805, 2.038, 13.68], [3.346, 4.382, 21.806], [4.495, 6.13, 21.375], [0.555, 6.067, 17.734], [5.746, 9.625, 19.782], [6.565, 5.993, 16.139], [9.533, 1.138, 17.844], [7.043, 4.364, 18.195], [0.502, 6.124, 19.792], [1.635, 2.049, 15.809], [0.537, 0.874, 21.744], [8.269, 9.626, 19.988], [8.331, 6.56, 12.446], [2.904, 7.661, 10.913], [9.951, 4.216, 14.566], [8.115, 8.027, 13.013], [9.13, 5.671, 14.985], [3.81, 2.305, 17.121], [8.336, 7.11, 8.835], [6.752, 3.054, 16.002], [8.658, 5.477, 13.406], [2.181, 3.208, 14.834], [3.375, 3.302, 13.524], [3.238, 10.293, 16.359], [7.942, 9.285, 10.67], [1.186, 9.897, 12.376], [8.286, 6.41, 10.925], [3.175, 4.003, 17.229]]}, "run_times": ["melt and quench of 2 cells with the learned potential PET-MAD, 64 runs (160 atoms): 2,552 to 5,423 s each on 4 vCPUs (AMD EPYC, Intel Xeon).", "r²SCAN relaxation, 127 runs (160 atoms): 100 to 763 s each on 16 vCPUs (AMD EPYC, Intel Xeon).", "HSE06 single point, 4 runs (160 atoms): 381 to 795 s each on 16 vCPUs (AMD EPYC, Intel Xeon)."]}